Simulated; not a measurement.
{"material": "amorphous SiO₂/largely crystalline HfO₂ with an oxide layer of 50% Hg and 50% Sc", "family": "dipole layers between amorphous silica and largely crystalline hafnia", "design": {"dopant": "Sc", "codopant": "Hg", "share": 50}, "added_cations_1e14_per_cm2": {"Hg": 3.63, "Sc": 3.63}, "method": "Learned potentials made this structure. NEP89 quenched the two films, and PET-MAD relaxed them, and then, with every mass set to 25 u, melted the middle of the stack at 5000 K, held it at 3200 K for 4.5 ps, cooled it to 1400 K in 9 ps and then to 100 K, and relaxed it. r²SCAN at 500 eV (PAW, Γ point, dipole correction) then relaxed it for up to 12 steps, towards 0.12 eV/Å. Atoms tagged 0 stayed where the potentials put them, and those tagged 2 moved as one body. The undoped stacks' and crystalline oxides' values were calculated beforehand in the DFT code, with the same PAW files. A threshold shift is the vacuum step of a blank, which is the same stack with a layer of HfO₂, less this stack's.", "check_against_measurements": "This method missed its check: for six elements, differences between mean shifts were 0.32 V off, where 0.25 was allowed and predicting no change gives 0.44. That supports a large change's direction, and not its size. The other quantities are unchecked. No measured shift was compared for Hg. Measured with Sc alone, in other stacks: −0.05 V for a whole film of its oxide, with fixed charge taken out (Adachi et al., ECS Transactions 11(4), 157, 2007).", "limits": "There is no silicon channel, gate metal or fixed charge, and the layer was put at the interface by hand. The potentials have no explicit long-range electrostatics. PET-MAD's energies favour large dipoles more than r²SCAN's do, so it probably exaggerates differences between layers. The slab's free faces can set its gap. The melt's height is fixed by an assumed volume for each oxide, which the added thickness mostly repeats.", "note": "This is one small glass. Its step scatters from glass to glass by 0.6 to 1.2 V, depending on the layer, so only the mean of many is a prediction. A state's shares are as the DFT code divides it among the atoms, and another division would give other shares.", "zero_of_the_shifts": "The blank only adds HfO₂ to HfO₂, which should shift nothing, yet its vacuum step lies 0.26 ± 0.05 V from that of the stack with no layer, for an unknown cause. So the zero of these shifts is unsure by about that much, and those from the blank were mostly more negative than the measured ones.", "r2SCAN": {"vacuum_step_hafnia_less_silica_eV": 0.031, "slab_gap_eV": 0.832, "highest_filled_state_shares": {"O": 0.95, "Si": 0.0, "Hf": 0.05, "Hg": 0.0, "Sc": 0.0}, "lowest_empty_state_shares": {"O": 0.49, "Si": 0.03, "Hf": 0.01, "Hg": 0.46, "Sc": 0.01}, "threshold_shift_V": -1.86, "largest_force_left_eV_per_angstrom": 0.879, "dopants": {"Hg": {"effective_coordination_number": 2.58, "oxygen_bond_angstrom": 2.152, "share_of_its_oxygens_on_Si": 0.55, "share_of_its_oxygens_on_Hf": 0.73}, "Sc": {"effective_coordination_number": 4.28, "oxygen_bond_angstrom": 2.059, "share_of_its_oxygens_on_Si": 0.35, "share_of_its_oxygens_on_Hf": 0.71}}, "Si_O_Si_bridges": 39, "oxygens_on_one_Si": 18, "O_O_bonds": 0}, "structure_from_the_learned_potentials": {"cell_angstrom": [10.5, 10.5, 29.0], "elements": "O O Si O O Si O O O O Si Si O Si O O Si Si Si O Si O O O Si Si O O O O Si Si O O O O Si O O O O O Si O Si Si O Si O O O O Si O O O O O O O O Si O Si Si Si O O Si O O O O O Hf O O O O O O Hf Hf Hf Hf O Hf Hf O O O O O O O Hf O Hf O O O O O O Hf O Hf Hf O O Hf O Hf O O O O O Hf Hf Hf O O Hf O O O Hf O O O Hf Hf O O Hf O O O O Hf Hf O O O Hg Hg Sc Sc O O O O O Hg O O O Sc Hg Sc O", "tags": "100111001101111001110010100101000110100000010100001100010110011111110101211221212111122111112222212112211222112221221111111122221112212212112222111111111111111111", "positions_angstrom": [[8.665, 6.322, 10.921], [4.109, 6.675, 7.496], [1.584, 4.051, 8.02], [0.478, 1.895, 11.132], [7.691, 1.391, 11.269], [1.947, 6.307, 10.884], [2.352, 7.379, 5.743], [8.678, 5.124, 7.637], [4.808, 3.847, 10.684], [9.008, 3.848, 9.777], [1.629, 8.667, 6.464], [9.565, 4.973, 10.878], [0.351, 2.243, 16.759], [1.61, 9.061, 9.594], [2.853, 3.201, 15.159], [1.655, 8.47, 8.09], [7.398, 9.168, 8.553], [6.213, 0.947, 11.645], [1.858, 2.537, 10.69], [4.243, 9.189, 17.587], [3.836, 0.393, 6.321], [2.869, 3.189, 7.552], [3.151, 9.557, 9.841], [0.127, 3.354, 7.855], [5.698, 5.61, 12.988], [7.943, 5.652, 6.273], [7.91, 9.407, 5.453], [0.391, 10.055, 9.778], [6.96, 10.434, 7.632], [1.527, 7.846, 10.668], [5.672, 6.67, 7.916], [6.789, 10.482, 6.012], [5.194, 10.15, 5.771], [3.028, 1.563, 10.176], [5.022, 9.715, 15.103], [5.534, 3.272, 6.678], [4.103, 10.214, 16.365], [0.074, 8.82, 5.976], [6.182, 8.06, 8.612], [6.534, 6.389, 6.585], [7.602, 4.289, 5.4], [2.514, 9.981, 6.069], [3.943, 3.288, 6.322], [5.368, 0.388, 10.329], [9.007, 8.393, 6.178], [6.329, 0.054, 14.538], [3.984, 0.674, 7.927], [2.973, 6.073, 6.49], [8.116, 2.613, 7.303], [3.692, 1.853, 5.568], [8.435, 1.226, 17.281], [1.816, 3.744, 9.618], [9.042, 3.619, 8.151], [3.614, 4.779, 5.668], [7.008, 1.477, 5.367], [3.35, 5.95, 10.069], [8.846, 6.849, 5.626], [2.302, 6.105, 12.475], [0.564, 5.545, 10.513], [8.65, 8.45, 7.777], [5.913, 5.393, 8.884], [3.94, 0.421, 9.538], [2.647, 3.115, 12.07], [9.466, 1.733, 16.102], [4.29, 3.297, 12.126], [4.899, 5.39, 10.231], [5.469, 6.761, 14.086], [4.516, 4.474, 13.237], [7.038, 2.917, 6.137], [7.91, 9.408, 10.067], [1.665, 5.462, 7.242], [9.516, 9.533, 12.342], [0.424, 5.98, 23.626], [6.308, 1.272, 18.913], [7.277, 5.393, 17.435], [8.065, 7.722, 21.618], [5.344, 0.726, 21.813], [7.666, 5.71, 15.428], [8.109, 2.47, 23.572], [8.401, 7.485, 17.094], [0.419, 2.481, 23.631], [5.353, 7.84, 18.839], [8.59, 7.784, 19.144], [8.689, 4.533, 14.117], [9.652, 4.172, 19.235], [0.417, 9.483, 23.633], [6.817, 4.221, 23.199], [0.27, 6.496, 16.601], [9.528, 5.13, 17.434], [7.491, 9.553, 15.169], [6.913, 9.009, 18.995], [4.636, 1.158, 17.05], [8.065, 4.219, 21.614], [8.109, 9.467, 23.578], [5.344, 4.226, 21.809], [1.567, 7.732, 23.204], [0.094, 0.728, 21.815], [4.283, 0.702, 19.201], [2.814, 7.738, 21.617], [5.762, 4.104, 16.685], [5.558, 6.25, 11.463], [8.065, 0.718, 21.619], [5.344, 7.729, 21.811], [9.388, 2.313, 19.983], [6.835, 7.53, 15.361], [0.092, 7.731, 21.817], [4.229, 2.477, 22.098], [6.815, 7.722, 23.202], [0.318, 7.646, 18.314], [2.164, 5.975, 16.323], [1.565, 0.731, 23.207], [8.114, 5.966, 23.572], [9.48, 2.476, 22.101], [2.48, 1.023, 18.527], [5.668, 2.474, 23.626], [2.86, 9.483, 23.577], [2.653, 0.168, 15.83], [9.784, 0.581, 15.012], [3.052, 4.27, 19.494], [2.292, 1.944, 16.796], [6.563, 2.243, 17.133], [4.106, 2.588, 20.022], [5.669, 6.942, 16.935], [9.363, 9.293, 14.302], [2.815, 4.229, 21.613], [2.865, 5.981, 23.568], [2.862, 2.484, 23.575], [9.482, 5.975, 22.1], [4.297, 9.35, 20.034], [6.887, 6.442, 19.135], [3.982, 6.071, 19.769], [9.478, 9.478, 22.104], [6.814, 0.721, 23.204], [10.385, 5.489, 14.724], [5.671, 5.975, 23.623], [4.232, 5.978, 22.095], [1.138, 4.346, 19.212], [0.094, 4.226, 21.815], [9.388, 6.01, 20.021], [9.322, 9.519, 19.941], [1.57, 4.229, 23.202], [4.228, 9.478, 22.102], [5.667, 9.474, 23.63], [2.815, 0.735, 21.62], [7.713, 3.647, 18.296], [2.294, 10.167, 13.127], [1.415, 4.161, 13.867], [8.215, 0.685, 19.465], [3.794, 4.709, 16.057], [0.245, 8.181, 15.256], [8.161, 7.691, 13.634], [8.744, 2.979, 15.323], [6.466, 1.488, 15.191], [6.367, 10.35, 12.909], [1.519, 7.448, 13.785], [5.148, 1.976, 12.386], [7.056, 4.779, 13.017], [3.269, 3.63, 17.619], [9.52, 0.501, 10.896], [1.74, 7.73, 19.745], [8.195, 8.029, 11.626], [9.686, 4.282, 12.35]]}, "structure_after_r2SCAN": {"cell_angstrom": [10.5, 10.5, 29.0], "elements": "O O Si O O Si O O O O Si Si O Si O O Si Si Si O Si O O O Si Si O O O O Si Si O O O O Si O O O O O Si O Si Si O Si O O O O Si O O O O O O O O Si O Si Si Si O O Si O O O O O Hf O O O O O O Hf Hf Hf Hf O Hf Hf O O O O O O O Hf O Hf O O O O O O Hf O Hf Hf O O Hf O Hf O O O O O Hf Hf Hf O O Hf O O O Hf O O O Hf Hf O O Hf O O O O Hf Hf O O O Hg Hg Sc Sc O O O O O Hg O O O Sc Hg Sc O", "tags": "100111001101111001110010100101000110100000010100001100010110011111110101211221212111122111112222212112211222112221221111111122221112212212112222111111111111111111", "positions_angstrom": [[8.671, 6.374, 10.795], [4.109, 6.675, 7.496], [1.584, 4.051, 8.02], [0.726, 1.675, 11.501], [7.812, 1.401, 11.146], [1.901, 6.292, 10.798], [2.352, 7.379, 5.743], [8.678, 5.124, 7.637], [4.839, 3.87, 10.635], [9.009, 3.838, 9.77], [1.629, 8.667, 6.464], [9.575, 5.04, 10.754], [-0.025, 2.419, 16.634], [1.719, 9.044, 9.592], [2.311, 3.247, 14.802], [1.655, 8.47, 8.09], [7.398, 9.168, 8.553], [6.325, 0.97, 11.512], [1.999, 2.421, 10.744], [3.994, 9.453, 17.19], [3.836, 0.393, 6.321], [2.869, 3.189, 7.552], [3.295, 9.429, 9.796], [0.127, 3.354, 7.855], [5.578, 5.747, 12.859], [7.943, 5.652, 6.273], [7.91, 9.407, 5.453], [0.582, 10.14, 9.841], [6.96, 10.434, 7.632], [1.535, 7.846, 10.661], [5.672, 6.67, 7.916], [6.789, 10.482, 6.012], [5.194, 10.15, 5.771], [3.073, 1.396, 10.203], [4.682, 9.975, 14.669], [5.534, 3.272, 6.678], [3.774, 10.427, 15.94], [0.074, 8.82, 5.976], [6.182, 8.06, 8.612], [6.534, 6.389, 6.585], [7.602, 4.289, 5.4], [2.514, 9.981, 6.069], [3.943, 3.288, 6.322], [5.487, 0.387, 10.208], [9.007, 8.393, 6.178], [6.141, 0.136, 14.319], [3.984, 0.674, 7.927], [2.973, 6.073, 6.49], [8.116, 2.613, 7.303], [3.692, 1.853, 5.568], [8.078, 1.308, 16.944], [1.722, 3.549, 9.648], [9.042, 3.619, 8.151], [3.614, 4.779, 5.668], [7.008, 1.477, 5.367], [3.233, 5.835, 9.923], [8.846, 6.849, 5.626], [2.156, 6.038, 12.382], [0.554, 5.552, 10.266], [8.65, 8.45, 7.777], [5.913, 5.393, 8.884], [4.027, 0.327, 9.511], [2.791, 3.052, 12.027], [9.181, 1.836, 15.88], [4.399, 3.303, 12.089], [4.811, 5.393, 10.151], [5.244, 6.925, 13.88], [4.548, 4.473, 13.232], [7.038, 2.917, 6.137], [7.973, 9.416, 10.048], [1.665, 5.462, 7.242], [9.508, 9.548, 12.376], [0.083, 5.999, 23.252], [5.885, 1.197, 18.496], [6.9, 5.4, 17.254], [7.723, 7.741, 21.244], [5.003, 0.745, 21.439], [7.192, 5.684, 15.228], [7.768, 2.489, 23.198], [8.068, 7.52, 16.831], [0.078, 2.5, 23.257], [5.014, 7.893, 18.612], [8.235, 7.832, 18.929], [8.457, 4.742, 14.008], [9.378, 4.166, 18.924], [0.076, 9.502, 23.259], [6.476, 4.24, 22.825], [0.048, 6.448, 16.471], [9.183, 5.095, 17.109], [7.216, 9.625, 15.072], [6.561, 9.058, 18.77], [4.129, 1.415, 16.592], [7.724, 4.238, 21.24], [7.768, 9.486, 23.204], [5.003, 4.245, 21.435], [1.225, 7.751, 22.83], [-0.247, 0.747, 21.441], [3.884, 0.694, 18.856], [2.473, 7.756, 21.243], [5.361, 4.187, 16.473], [5.294, 6.374, 11.347], [7.723, 0.737, 21.245], [5.003, 7.748, 21.437], [9.068, 2.313, 19.596], [6.55, 7.612, 15.29], [-0.249, 7.75, 21.443], [3.888, 2.496, 21.724], [6.474, 7.741, 22.828], [-0.06, 7.743, 18.018], [1.95, 6.019, 15.966], [1.223, 0.75, 22.833], [7.773, 5.985, 23.198], [9.139, 2.494, 21.727], [2.057, 0.986, 18.146], [5.327, 2.493, 23.252], [2.519, 9.502, 23.203], [2.213, 0.264, 15.4], [9.703, 0.623, 14.882], [2.75, 4.344, 19.181], [1.92, 2.098, 16.605], [6.177, 2.311, 16.877], [3.751, 2.613, 19.608], [5.297, 7.042, 16.716], [9.162, 9.26, 14.332], [2.474, 4.248, 21.239], [2.524, 6.0, 23.194], [2.521, 2.503, 23.201], [9.141, 5.994, 21.726], [3.866, 9.343, 19.647], [6.506, 6.482, 18.903], [3.696, 6.102, 19.427], [9.137, 9.497, 21.73], [6.472, 0.74, 22.83], [10.01, 5.787, 14.581], [5.33, 5.994, 23.249], [3.891, 5.997, 21.721], [0.845, 4.55, 18.792], [-0.247, 4.245, 21.441], [9.039, 6.02, 19.642], [9.014, 9.565, 19.573], [1.228, 4.248, 22.828], [3.886, 9.497, 21.728], [5.326, 9.493, 23.256], [2.474, 0.754, 21.246], [7.347, 3.641, 17.998], [1.37, 11.371, 13.499], [0.958, 4.059, 13.495], [7.85, 0.676, 19.163], [3.495, 4.746, 15.667], [0.189, 8.29, 15.134], [7.997, 7.736, 13.554], [8.602, 2.999, 14.882], [6.254, 1.58, 14.943], [6.455, 10.343, 12.722], [1.344, 7.354, 13.721], [5.307, 2.011, 12.27], [7.008, 5.067, 12.665], [2.875, 3.73, 17.26], [9.508, 0.373, 10.868], [1.361, 7.836, 19.443], [8.162, 8.016, 11.612], [9.726, 4.376, 12.254]]}, "run_times": ["melt and quench of 2 cells with the learned potential PET-MAD, 64 runs (162 atoms): 2,800 to 8,957 s each on 4 vCPUs (AMD EPYC, Intel Xeon).", "r²SCAN relaxation, 122 runs (162 atoms): 133 to 1,452 s each on 16 vCPUs (AMD EPYC, Intel Xeon).", "HSE06 single point, 2 runs (162 atoms): 422 to 810 s each on 16 vCPUs (AMD EPYC, Intel Xeon)."]}